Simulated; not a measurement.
{"material": "amorphous Si₃₉Ca₃₇B₂₄ oxide", "family": "silicate glasses and oxynitrides", "design": {"base": "B", "second": "Ca", "second_percent": 37, "third": "Si", "third_percent": 39, "fourth": null, "fourth_percent": 0, "nitrogen": 0}, "nominal_atomic_percent": {"B": 9.56, "Ca": 14.74, "O": 60.16, "Si": 15.54}, "method": "One cell of this glass, which learned potentials quenched from the melt and DFT then relaxed. One cell's values scatter about the glass's. Springs kept the hot anions from pairing. So fast a quench leaves more disorder than a real glass has, and the composition may really crystallise or unmix. VASP then calculated the cells in r²SCAN+rVV10 at one k-point, without spin. A cell counts as relaxed if no force is over 0.15 eV/Å. A learned potential proposes how the ions follow a strain or a field, and directions in which it slides are pinned. That can leave one cell's modulus a fifth too high. The moduli are Voigt's averages, an upper bound. Neighbours are counted within 1.32 times the cation's usual distance to its three nearest anions, and their means are over the cations. The mean bond length averages each kind of bond's median. The formation energy is from the elements' crystals and molecules, whose runs had their own cutoff and k-meshes, with no correction. The electrons' responses are plain r²SCAN's. The spectrum is of independent electrons on a finer mesh, with the empty bands raised by HSE06's shift. Tauc's line is fitted where α is 30,000 to 200,000 per cm, and no gap is given where it ends well below the cells' lowest transitions. The index is at 633 nm, from ε∞ in a finite field, with that spectrum's dispersion.", "check_against_measurements": {"summary": "Against measurements on dense films and bulk glasses of oxides and oxynitrides, this method's mean error, and its root-mean-square error in a change, were: density 1% low and 5% (45 cases); Young's modulus 18% low and 21% (29 cases); index 1% high and 3% (34 cases); dielectric constant κ 3% low and 37% (76 cases); Tauc gap 13% low and 23% (31 cases, and 1 with no value). Over amorphous materials of all sorts, they were 1% high and 2% for 50 bond lengths, and 1% high and 13% for 53 coordination numbers. No formation energy or thermal conductivity was compared.", "properties": {"density": {"bar": "met", "least_change_taken_as_resolved": "12%"}, "Young's modulus": {"bar": "missed, with an error in a change of 21% (23% among films), against a bar of 11% and 64% for predicting no change", "least_change_taken_as_resolved": "26%"}, "refractive index": {"bar": "missed, with an error in a change of 4.1% among films, against a bar of 3.5% and 19% for predicting no change", "least_change_taken_as_resolved": "7%"}, "dielectric constant κ": {"bar": "missed, with an error in a change of 37% (45% among films), against a bar of 15% and 90% for predicting no change", "least_change_taken_as_resolved": "57%"}, "Tauc gap": {"bar": "missed, with an error in a change of 23%, against a bar of 9% and 39% for predicting no change", "least_change_taken_as_resolved": "26%"}, "mean bond length": {"bar": "missed, with an error in a change of 2.7% among films, against a bar of 2% and 22% for predicting no change", "least_change_taken_as_resolved": "4%"}, "mean coordination number": {"bar": "missed, with an error in a change of 13% (15% among films), against a bar of 10% and 69% for predicting no change", "least_change_taken_as_resolved": "17%"}}}, "atoms_in_the_cell": {"B": 10, "Ca": 15, "O": 62, "Si": 16}, "density_g_per_cm3": 2.717, "youngs_modulus_gpa": 79.611, "mean_coordination": 4.683, "mean_bond_length_angstrom": 1.977, "formation_energy_ev_per_atom": -3.076, "static_dielectric_constant": 7.376, "refractive_index": 1.619, "tauc_gap_ev": 6.766, "bulk_modulus_gpa": 59.183, "shear_modulus_gpa": 31.2, "electronic_dielectric_constant": 2.581, "hse06_gap_between_levels_at_gamma_ev": 6.155, "failures": [], "structure_from_the_learned_potential": {"cubic_cell_side_angstrom": 10.983, "positions_angstrom": {"B": [[3.824, 3.003, 4.557], [8.506, 0.04, 9.877], [8.147, 6.772, 6.144], [10.694, 6.594, 3.453], [5.392, 2.575, 6.504], [7.579, 3.276, 3.979], [1.457, 2.272, 4.3], [10.05, 7.736, 10.357], [10.736, 2.275, 6.15], [6.133, 8.939, 6.62]], "Ca": [[6.577, 9.96, 1.254], [0.066, 8.854, 5.578], [7.181, 7.241, 9.297], [8.204, 0.173, 4.214], [4.925, 5.211, 2.539], [0.853, 3.237, 1.546], [1.749, 6.942, 1.285], [8.562, 3.806, 7.342], [1.223, 4.319, 8.444], [5.423, 10.508, 8.923], [5.445, 1.941, 2.117], [1.636, 8.987, 8.987], [5.301, 5.649, 6.135], [2.306, 0.686, 6.677], [6.13, 3.345, 9.614]], "O": [[10.741, 3.662, 6.197], [4.394, 0.014, 1.255], [0.933, 10.038, 3.972], [7.912, 6.608, 2.436], [2.655, 2.51, 0.066], [7.507, 5.879, 6.913], [9.373, 10.394, 5.975], [1.549, 5.455, 5.676], [1.196, 6.876, 3.587], [2.691, 2.401, 5.08], [8.694, 5.029, 0.413], [2.478, 8.015, 5.538], [0.025, 3.969, 10.435], [10.53, 6.124, 2.036], [2.155, 2.134, 8.416], [10.185, 5.351, 8.1], [6.625, 8.747, 7.818], [3.215, 4.661, 9.784], [9.984, 1.712, 7.124], [1.578, 10.67, 1.42], [0.483, 10.477, 7.538], [9.483, 7.713, 9.082], [5.637, 8.634, 10.564], [6.812, 3.839, 3.157], [8.972, 10.852, 8.603], [0.361, 7.81, 10.613], [4.982, 1.213, 6.513], [3.55, 5.659, 7.461], [7.204, 10.932, 10.183], [9.342, 7.353, 6.509], [5.638, 5.604, 9.184], [4.802, 3.377, 5.523], [5.082, 8.116, 6.118], [9.032, 7.606, 0.346], [3.567, 7.243, 9.606], [3.788, 6.08, 4.308], [2.494, 4.783, 1.34], [2.702, 0.078, 10.103], [6.286, 3.112, 7.321], [10.226, 0.498, 2.433], [4.946, 3.763, 0.653], [7.658, 9.178, 3.135], [0.684, 7.57, 7.569], [4.317, 6.875, 1.197], [9.891, 7.789, 3.69], [0.909, 3.571, 3.882], [1.559, 1.525, 3.095], [9.553, 2.632, 1.025], [8.425, 3.236, 9.571], [3.025, 8.892, 0.362], [7.698, 0.92, 1.915], [5.892, 0.799, 4.002], [3.375, 9.637, 7.541], [6.396, 10.098, 5.894], [0.53, 1.6, 5.282], [4.625, 1.663, 9.427], [8.318, 2.686, 4.817], [9.446, 0.242, 10.895], [10.242, 5.55, 4.358], [4.016, 3.224, 3.277], [7.568, 7.178, 4.946], [3.874, 10.265, 5.131]], "Si": [[3.396, 3.984, 0.291], [9.17, 1.057, 1.297], [0.364, 4.596, 4.995], [4.064, 5.813, 8.938], [2.353, 6.566, 4.76], [2.997, 10.51, 0.665], [3.042, 1.655, 9.661], [9.952, 0.028, 7.329], [9.452, 3.711, 10.702], [10.257, 6.91, 7.829], [0.826, 0.083, 2.815], [4.286, 7.872, 10.962], [9.059, 6.292, 1.333], [3.661, 8.943, 6.122], [5.27, 0.138, 5.276], [8.243, 7.774, 3.571]]}}, "structure_relaxed_by_dft": {"cubic_cell_side_angstrom": 10.954, "positions_angstrom": {"B": [[3.817, 3.008, 4.547], [8.473, 0.057, 9.85], [8.127, 6.75, 6.135], [10.652, 6.578, 3.443], [5.374, 2.568, 6.495], [7.571, 3.266, 3.981], [1.453, 2.263, 4.289], [10.03, 7.744, 10.337], [10.697, 2.253, 6.136], [6.134, 8.903, 6.605]], "Ca": [[6.559, 9.948, 1.24], [0.066, 8.818, 5.564], [7.178, 7.191, 9.275], [8.184, 0.184, 4.206], [4.932, 5.213, 2.535], [0.862, 3.233, 1.547], [1.748, 6.931, 1.288], [8.535, 3.776, 7.323], [1.226, 4.324, 8.4], [5.416, 10.485, 8.89], [5.43, 1.947, 2.11], [1.65, 8.957, 8.961], [5.304, 5.634, 6.104], [2.3, 0.679, 6.659], [6.124, 3.312, 9.599]], "O": [[10.695, 3.642, 6.181], [4.383, 0.028, 1.241], [0.946, 10.0, 3.973], [7.87, 6.59, 2.426], [2.649, 2.503, 0.069], [7.491, 5.851, 6.906], [9.339, 10.343, 5.95], [1.533, 5.432, 5.673], [1.184, 6.855, 3.589], [2.685, 2.401, 5.075], [8.665, 5.04, 0.377], [2.468, 7.987, 5.535], [0.042, 3.971, 10.403], [10.492, 6.107, 2.028], [2.126, 2.135, 8.383], [10.137, 5.323, 8.091], [6.632, 8.699, 7.8], [3.204, 4.645, 9.748], [9.947, 1.687, 7.112], [1.564, 10.632, 1.411], [0.485, 10.429, 7.505], [9.465, 7.7, 9.06], [5.641, 8.612, 10.525], [6.805, 3.835, 3.16], [8.939, 10.793, 8.582], [0.372, 7.812, 10.599], [4.938, 1.211, 6.497], [3.554, 5.636, 7.418], [7.165, 0.0, 10.156], [9.326, 7.329, 6.494], [5.631, 5.571, 9.167], [4.798, 3.379, 5.514], [5.078, 8.084, 6.096], [9.004, 7.622, 0.355], [3.567, 7.223, 9.566], [3.779, 6.06, 4.301], [2.488, 4.78, 1.34], [2.681, 0.079, 10.064], [6.285, 3.081, 7.312], [10.198, 0.498, 2.44], [4.942, 3.761, 0.647], [7.61, 9.167, 3.133], [0.708, 7.517, 7.564], [4.314, 6.848, 1.185], [9.848, 7.779, 3.675], [0.897, 3.563, 3.87], [1.567, 1.515, 3.086], [9.533, 2.647, 1.033], [8.413, 3.206, 9.544], [3.026, 8.868, 0.348], [7.674, 0.934, 1.915], [5.882, 0.821, 4.0], [3.39, 9.616, 7.524], [6.375, 10.082, 5.898], [0.526, 1.584, 5.268], [4.603, 1.661, 9.378], [8.303, 2.66, 4.819], [9.418, 0.257, 10.869], [10.189, 5.539, 4.354], [4.009, 3.229, 3.266], [7.532, 7.162, 4.942], [3.865, 10.227, 5.1]], "Si": [[3.388, 3.981, 0.288], [9.15, 1.071, 1.302], [0.342, 4.583, 4.985], [4.06, 5.79, 8.902], [2.342, 6.54, 4.759], [2.982, 10.484, 0.657], [3.019, 1.655, 9.626], [9.915, 0.005, 7.309], [9.437, 3.71, 10.667], [10.235, 6.882, 7.816], [0.826, 0.075, 2.812], [4.287, 7.851, 10.922], [9.023, 6.291, 1.319], [3.658, 8.911, 6.102], [5.251, 0.142, 5.264], [8.199, 7.76, 3.563]]}}, "run_times": ["melt and quench on the learned potential PET-MAD-S 1.6 (with VASP's single points, to correct its pressure), 6 runs (103 to 105 atoms): 4,679 to 8,421 s each on 4 vCPUs (AMD EPYC, Intel Xeon).", "r²SCAN+rVV10 relaxation in VASP, 6 runs (103 to 105 atoms): 500 to 1,407 s each on 16 vCPUs (AMD EPYC).", "r²SCAN response to a field in VASP, 4 runs (103 atoms): 712 to 1,566 s each on 16 vCPUs (AMD EPYC, Intel Xeon).", "r²SCAN+rVV10 force constants in VASP, 4 runs (103 atoms): 471 to 622 s each on 16 vCPUs (AMD EPYC, Intel Xeon).", "r²SCAN+rVV10 elastic constants in VASP, 6 runs (103 to 105 atoms): 685 to 991 s each on 16 vCPUs (AMD EPYC, Intel Xeon).", "HSE06 levels in VASP, 4 runs (103 atoms): 115 to 232 s each on 16 vCPUs (AMD EPYC, Intel Xeon).", "r²SCAN optical spectrum in VASP, 4 runs (103 atoms): 424 to 528 s each on 16 vCPUs (AMD EPYC, Intel Xeon)."]}